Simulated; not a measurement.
{"formula": "FeRh4Zn2Si", "space_group": "P4/mmm", "property": "electric field gradients and quadrupole couplings", "method": {"name": "r²SCAN", "program": "dft", "known_error": "In our tests on 74 crystals, none a known magnet or with a U, 83 quadrupole couplings lay typically 10% from the measured ones, but small ones can be far off, and in four salts with nearly degenerate d orbitals Fe's Mössbauer splittings were mostly 1.6 to 3 times too large."}, "notes": ["The gradients are for atoms at rest. Vzz is the tensor's principal value of largest size. A coupling is the size of eQVzz/h, for the isotope's tabulated quadrupole moment Q (Stone, IAEA, INDC(NDS)-0833, 2021). A site's number counts its element's sites in the structure's order.", "The gradients are those of the magnetic state, whose order, uneven filling of the orbitals or slight distortion can give a site a gradient or an asymmetry that the structure's symmetry forbids. Where it makes a site's atoms differ, the largest is given. An NQR line leaves out the hyperfine field of that order, which would split it.", "The remaining notes are on the crystal's structure and ground state.", "r²SCAN puts the magnetic metals Cr, Fe and Co too low in energy beside many of their compounds, so one that has been made can seem unstable, most of all where that element is among its competing phases.", "r²SCAN can give a metal moments that are too large, or that the real one lacks, and can choose the wrong order."], "caution": "Some of these results are doubtful; see the notes after them.", "values": {"sites": {"Fe": {"Vzz_1e21_V_per_m2": 1.27, "asymmetry": 0.0}, "Rh": {"Vzz_1e21_V_per_m2": 1.15, "asymmetry": 0.24}, "Zn1": {"Vzz_1e21_V_per_m2": -2.14, "asymmetry": 0.0, "Vzz_axis": "along c", "isotope": "67Zn", "quadrupole_coupling_size_MHz": 6.32, "highest_NQR_line_MHz": 1.9}, "Zn2": {"Vzz_1e21_V_per_m2": 2.43, "asymmetry": 0.0, "Vzz_axis": "along c", "isotope": "67Zn", "quadrupole_coupling_size_MHz": 7.18, "highest_NQR_line_MHz": 2.15}, "Si": {"Vzz_1e21_V_per_m2": 0.06, "asymmetry": 0.0}}}, "structure": {"cell": {"a": 4.179, "c": 5.96}, "sites": [["Fe", "1a", 0, 0, 0], ["Rh", "4i", 0, 0.5, 0.2592], ["Zn", "1b", 0, 0, 0.5], ["Zn", "1c", 0.5, 0.5, 0], ["Si", "1d", 0.5, 0.5, 0.5]], "relaxed_in": "r²SCAN", "starting_structure": "a calculated one from the Open Quantum Materials Database"}, "ground_state": {"method": "r²SCAN", "program": "dft", "energy_above_hull_meV_per_atom": 2, "magnetic_order": "ferromagnetic"}, "notes_on_the_results": {"notes": ["At Fe, Rh and Si, a coarser mesh of k-points may change the gradient by up to a quarter, or by 0.04 × 10²¹ V/m² where it is small."]}, "run_times": {"this_property": ["r²SCAN single point with electric field gradients, 2 runs (8 atoms, spin-polarised): 28 s (1,694 k-points) and 50 s (3,872 k-points) on 16 vCPUs (AMD EPYC)."]}}